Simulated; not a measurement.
{"material": "amorphous SiO₂/largely crystalline HfO₂ with an oxide layer of 75% Sc and 25% Gd", "family": "dipole layers between amorphous silica and largely crystalline hafnia", "design": {"dopant": "Sc", "codopant": "Gd", "share": 25}, "added_cations_1e14_per_cm2": {"Gd": 1.81, "Sc": 5.44}, "method": "Learned potentials made this structure. NEP89 quenched the two films, and PET-MAD relaxed them, and then, with every mass set to 25 u, melted the middle of the stack at 5000 K, held it at 3200 K for 4.5 ps, cooled it to 1400 K in 9 ps and then to 100 K, and relaxed it. r²SCAN in VASP at 420 eV (PAW, Γ point, dipole correction) then relaxed it for up to 12 steps, towards 0.12 eV/Å. Atoms tagged 0 stayed where the potentials put them, and those tagged 2 moved as one body. A threshold shift is the vacuum step of a blank, which is the same stack with a layer of HfO₂, less this stack's. The learned potential is poor for open 4f shells, so it melted Y in place of Gd, and only the DFT relaxation tells the two apart. There Gd is trivalent, with its 4f electrons held in the core, so their levels are left out of the gap. Our DFT code has no PAW file of Eu, Gd or Yb with 4f in the core, so VASP calculated these cells. The undoped ones are our DFT code's.", "check_against_measurements": "This method missed its check: for six elements, differences between mean shifts were 0.32 V off, where 0.25 was allowed and predicting no change gives 0.44. That supports a large change's direction, and not its size. The other quantities are unchecked. Measured with Gd alone, in other stacks: about −0.35 V from a cap of unknown dose, though +0.11 V without the gate's silicon overlayer (Caraveo-Frescas et al., Applied Physics Letters, 2012). Measured with Sc alone, in other stacks: −0.05 V for a whole film of its oxide, with fixed charge taken out (Adachi et al., ECS Transactions 11(4), 157, 2007).", "limits": "There is no silicon channel, gate metal or fixed charge, and the layer was put at the interface by hand. The potentials have no explicit long-range electrostatics. PET-MAD's energies favour large dipoles more than r²SCAN's do, so it probably exaggerates differences between layers. The slab's free faces can set its gap. The melt's height is fixed by an assumed volume for each oxide, which the added thickness mostly repeats.", "note": "This is one small glass. Its step scatters from glass to glass by 0.6 to 1.2 V, depending on the layer, so only the mean of many is a prediction. A state's shares are of its weight inside VASP's PAW spheres, and another division would give other shares.", "zero_of_the_shifts": "The blank only adds HfO₂ to HfO₂, which should shift nothing, yet its vacuum step lies 0.26 ± 0.05 V from that of the stack with no layer, for an unknown cause. So the zero of these shifts is unsure by about that much, and those from the blank were mostly more negative than the measured ones.", "threshold_shift_of_all_cells_V": {"mean": -0.302, "standard_error": 0.073, "cells": 128, "mean_from_the_stack_with_no_layer": -0.037}, "r2SCAN": {"vacuum_step_hafnia_less_silica_eV": -1.574, "slab_gap_eV": 4.058, "highest_filled_state_shares": {"Si": 0.0, "O": 0.91, "Hf": 0.07, "Sc": 0.01, "Gd": 0.0}, "lowest_empty_state_shares": {"Si": 0.0, "O": 0.14, "Hf": 0.86, "Sc": 0.0, "Gd": 0.0}, "threshold_shift_V": -0.204, "largest_force_left_eV_per_angstrom": 0.148, "dopants": {"Gd": {"effective_coordination_number": 6.58, "oxygen_bond_angstrom": 2.378, "share_of_its_oxygens_on_Si": 0.46, "share_of_its_oxygens_on_Hf": 0.54}, "Sc": {"effective_coordination_number": 4.57, "oxygen_bond_angstrom": 2.069, "share_of_its_oxygens_on_Si": 0.76, "share_of_its_oxygens_on_Hf": 0.36}}, "Si_O_Si_bridges": 37, "oxygens_on_one_Si": 22, "O_O_bonds": 0}, "structure_from_the_learned_potentials": {"cell_angstrom": [10.5, 10.5, 29.0], "elements": "Si O O Si O O O O O O O O O O Si O O O O Si O Si O Si O O O Si O O Si O Si Si O O O O O Si O O Si Si Si Si Si O O O O O O Si Si O O O Si Si Si Si O O O O O O Si Si O O O O O Hf O O Hf Hf O O O Hf Hf O Hf O Hf O O Hf O O O O O O O O O O Hf Hf O Hf O Hf Hf Hf O O Hf O O O O O O O O Hf O O O O O O Hf O O Hf O Hf Hf O Hf O Hf Hf Hf O O O Sc Sc O Gd Sc O O O O Sc Sc Gd O Sc O O O O O O", "tags": "01100000110010110111111101010010011001101110101111100110110000110000011012222112121222122211122222122121112111112111221112112121122211112221212211111111111111111111", "positions_angstrom": [[5.218, 5.362, 8.067], [1.178, 6.615, 15.949], [9.566, 3.15, 8.938], [4.324, 3.213, 6.178], [1.137, 1.319, 5.994], [6.629, 0.207, 6.197], [0.399, 10.289, 8.148], [4.559, 6.758, 7.508], [3.53, 2.314, 9.635], [6.005, 8.516, 10.715], [2.836, 3.386, 5.536], [2.194, 7.564, 6.724], [1.084, 8.661, 10.039], [7.838, 1.337, 8.314], [1.979, 2.934, 9.437], [9.484, 5.438, 10.321], [4.456, 1.588, 6.307], [7.539, 10.308, 12.394], [5.236, 6.388, 12.185], [0.321, 0.046, 13.96], [5.374, 5.373, 9.658], [2.676, 8.942, 10.132], [3.204, 10.446, 10.493], [9.626, 5.018, 11.895], [0.028, 6.51, 5.576], [0.888, 1.078, 15.072], [10.154, 7.907, 7.729], [2.77, 6.655, 15.781], [5.563, 3.87, 5.302], [4.366, 4.037, 7.601], [10.297, 1.931, 11.434], [4.326, 9.26, 6.356], [7.028, 4.199, 6.004], [10.145, 4.659, 9.045], [3.34, 7.861, 11.124], [3.38, 8.829, 8.72], [7.637, 2.713, 6.212], [8.975, 9.146, 9.709], [3.44, 8.105, 16.32], [1.472, 2.885, 6.273], [5.597, 0.906, 10.824], [8.314, 7.946, 13.106], [7.904, 6.506, 13.75], [0.607, 7.782, 6.406], [5.763, 3.213, 14.781], [0.201, 0.11, 6.527], [7.995, 9.452, 13.672], [0.124, 5.898, 12.759], [0.171, 0.844, 12.565], [1.098, 2.043, 10.476], [4.713, 8.884, 13.003], [1.792, 2.91, 7.864], [9.182, 0.542, 6.216], [4.883, 7.897, 11.682], [8.281, 2.373, 9.513], [9.522, 5.233, 7.625], [7.221, 3.32, 10.23], [4.148, 3.064, 15.071], [10.381, 8.952, 8.961], [7.81, 1.194, 6.712], [5.103, 0.162, 6.748], [3.623, 8.076, 7.295], [1.23, 4.459, 9.57], [8.96, 1.371, 10.646], [5.194, 0.178, 8.356], [0.514, 9.245, 5.692], [6.644, 5.122, 7.299], [0.252, 3.848, 5.8], [9.777, 5.136, 6.038], [4.375, 0.863, 9.753], [6.552, 4.148, 15.881], [8.309, 4.967, 5.316], [8.318, 5.11, 17.67], [5.478, 8.463, 21.873], [5.48, 5.744, 21.689], [1.982, 6.998, 23.27], [1.981, 5.744, 21.689], [8.064, 5.39, 12.514], [9.068, 5.027, 19.538], [5.476, 1.743, 23.262], [7.772, 9.586, 19.978], [3.727, 0.45, 23.627], [3.844, 9.835, 19.824], [7.228, 9.58, 22.159], [0.229, 4.335, 22.176], [1.976, 3.218, 21.88], [1.806, 6.548, 19.636], [7.225, 2.89, 23.696], [8.975, 1.743, 23.264], [8.978, 3.221, 21.883], [7.095, 1.236, 18.635], [3.111, 1.627, 15.984], [9.388, 10.329, 17.887], [7.227, 8.144, 23.692], [1.972, 0.494, 21.675], [8.982, 5.749, 21.695], [8.975, 0.496, 21.676], [1.98, 8.465, 21.872], [8.76, 3.026, 19.194], [0.226, 2.889, 23.698], [5.477, 0.492, 21.674], [2.07, 8.363, 18.761], [3.728, 4.333, 22.169], [1.9, 10.46, 19.302], [10.122, 6.855, 19.37], [5.048, 1.007, 18.985], [3.73, 8.146, 23.691], [1.964, 3.392, 19.031], [5.265, 5.186, 19.438], [0.132, 1.415, 16.967], [3.889, 6.845, 19.693], [3.556, 4.274, 20.102], [5.479, 6.996, 23.271], [4.663, 1.244, 17.08], [1.65, 2.821, 17.038], [3.128, 1.724, 19.324], [7.225, 0.448, 23.631], [3.732, 5.701, 23.644], [2.043, 5.273, 18.25], [1.897, 0.207, 17.319], [5.653, 4.008, 13.29], [3.729, 9.581, 22.155], [7.169, 4.961, 20.139], [5.61, 9.625, 18.023], [7.229, 5.701, 23.649], [9.339, 10.005, 14.432], [8.979, 8.467, 21.881], [0.443, 1.647, 19.092], [8.927, 1.046, 19.616], [5.479, 3.217, 21.877], [0.236, 5.702, 23.652], [1.975, 1.743, 23.263], [0.434, 4.38, 20.086], [4.185, 8.264, 18.302], [7.241, 6.341, 16.588], [6.488, 6.532, 14.574], [0.23, 9.583, 22.157], [0.224, 0.448, 23.632], [8.981, 7.0, 23.277], [9.126, 8.583, 18.978], [7.228, 4.335, 22.174], [0.078, 9.717, 20.052], [3.726, 2.89, 23.692], [0.233, 8.146, 23.691], [0.331, 7.099, 14.276], [7.383, 3.141, 17.614], [5.578, 3.38, 18.604], [7.3, 10.39, 16.737], [3.199, 8.973, 14.345], [6.816, 9.562, 14.751], [2.882, 6.919, 14.097], [1.173, 9.143, 13.888], [5.697, 6.573, 17.899], [6.228, 4.704, 11.269], [7.324, 9.943, 10.403], [5.5, 0.494, 13.137], [6.429, 1.765, 14.628], [4.652, 5.675, 14.058], [9.91, 3.411, 12.023], [3.629, 0.381, 14.474], [8.928, 6.359, 14.998], [3.889, 5.544, 15.916], [8.055, 8.056, 17.306], [8.738, 1.918, 16.589]]}, "structure_after_r2SCAN": {"cell_angstrom": [10.5, 10.5, 29.0], "elements": "Si O O Si O O O O O O O O O O Si O O O O Si O Si O Si O O O Si O O Si O Si Si O O O O O Si O O Si Si Si Si Si O O O O O O Si Si O O O Si Si Si Si O O O O O O Si Si O O O O O Hf O O Hf Hf O O O Hf Hf O Hf O Hf O O Hf O O O O O O O O O O Hf Hf O Hf O Hf Hf Hf O O Hf O O O O O O O O Hf O O O O O O Hf O O Hf O Hf Hf O Hf O Hf Hf Hf O O O Sc Sc O Gd Sc O O O O Sc Sc Gd O Sc O O O O O O", "tags": "01100000110010110111111101010010011001101110101111100110110000110000011012222112121222122211122222122121112111112111221112112121122211112221212211111111111111111111", "positions_angstrom": [[5.218, 5.362, 8.067], [1.445, 6.626, 15.966], [9.645, 3.116, 8.864], [4.324, 3.213, 6.178], [1.137, 1.319, 5.994], [6.629, 0.207, 6.197], [0.399, 10.289, 8.148], [4.559, 6.758, 7.508], [3.565, 2.317, 9.612], [5.967, 8.52, 10.613], [2.836, 3.386, 5.536], [2.194, 7.564, 6.724], [1.09, 8.67, 10.037], [7.838, 1.337, 8.314], [2.025, 2.93, 9.424], [9.542, 5.38, 10.295], [4.456, 1.588, 6.307], [7.573, 10.316, 12.247], [5.35, 6.415, 12.18], [0.39, -0.073, 13.83], [5.386, 5.374, 9.651], [2.688, 8.932, 10.141], [3.237, 10.436, 10.5], [9.806, 4.94, 11.852], [0.028, 6.51, 5.576], [0.955, 0.959, 14.904], [10.154, 7.907, 7.729], [3.045, 6.588, 15.784], [5.563, 3.87, 5.302], [4.366, 4.037, 7.601], [10.37, 1.854, 11.377], [4.326, 9.26, 6.356], [7.028, 4.199, 6.004], [10.202, 4.631, 9.01], [3.35, 7.836, 11.123], [3.38, 8.829, 8.72], [7.637, 2.713, 6.212], [8.97, 9.137, 9.686], [3.811, 8.026, 16.253], [1.472, 2.885, 6.273], [5.629, 0.943, 10.776], [8.303, 7.938, 12.82], [8.123, 6.538, 13.602], [0.607, 7.782, 6.406], [6.308, 3.193, 14.601], [0.201, 0.11, 6.527], [8.04, 9.404, 13.477], [0.389, 5.784, 12.645], [0.247, 0.692, 12.421], [1.167, 1.998, 10.428], [4.755, 8.951, 12.934], [1.792, 2.91, 7.864], [9.182, 0.542, 6.216], [4.909, 7.901, 11.656], [8.357, 2.368, 9.473], [9.522, 5.233, 7.625], [7.316, 3.342, 10.164], [4.706, 3.005, 14.969], [10.381, 8.952, 8.961], [7.81, 1.194, 6.712], [5.103, 0.162, 6.748], [3.623, 8.076, 7.295], [1.285, 4.452, 9.574], [9.026, 1.357, 10.584], [5.194, 0.178, 8.356], [0.514, 9.245, 5.692], [6.644, 5.122, 7.299], [0.252, 3.848, 5.8], [9.777, 5.136, 6.038], [4.387, 0.865, 9.741], [7.119, 4.159, 15.62], [8.309, 4.967, 5.316], [8.801, 5.254, 17.45], [6.027, 8.477, 21.594], [6.028, 5.758, 21.409], [2.53, 7.012, 22.991], [2.529, 5.758, 21.409], [8.278, 5.346, 12.475], [9.618, 5.098, 19.269], [6.025, 1.757, 22.983], [8.297, 9.598, 19.737], [4.275, 0.464, 23.347], [4.332, 9.836, 19.674], [7.776, 9.594, 21.88], [0.777, 4.349, 21.897], [2.524, 3.232, 21.601], [2.258, 6.602, 19.425], [7.774, 2.904, 23.417], [9.524, 1.757, 22.985], [9.527, 3.235, 21.604], [7.634, 1.392, 18.655], [3.845, 1.665, 16.197], [9.912, 10.492, 17.679], [7.776, 8.158, 23.413], [2.52, 0.508, 21.396], [9.531, 5.763, 21.416], [9.524, 0.51, 21.396], [2.529, 8.479, 21.593], [9.473, 3.115, 18.835], [0.775, 2.903, 23.418], [6.025, 0.506, 21.395], [2.565, 8.42, 18.569], [4.277, 4.347, 21.89], [2.419, 10.488, 19.042], [10.617, 6.952, 19.11], [5.693, 0.83, 18.914], [4.278, 8.16, 23.412], [2.534, 3.448, 18.796], [5.798, 5.283, 19.209], [0.596, 1.544, 16.733], [4.341, 6.862, 19.516], [4.126, 4.25, 19.849], [6.028, 7.01, 22.992], [5.639, 1.286, 16.906], [2.195, 2.879, 16.827], [3.793, 1.72, 18.762], [7.774, 0.462, 23.352], [4.28, 5.715, 23.364], [2.583, 5.338, 18.039], [2.39, 0.242, 17.066], [6.011, 3.969, 13.127], [4.278, 9.595, 21.876], [7.727, 4.904, 19.875], [6.1, 9.626, 17.912], [7.778, 5.715, 23.37], [9.39, 9.917, 14.267], [9.528, 8.481, 21.602], [1.086, 1.71, 18.932], [9.524, 1.145, 19.399], [6.027, 3.231, 21.598], [0.785, 5.716, 23.373], [2.524, 1.757, 22.984], [1.004, 4.493, 19.829], [4.679, 8.241, 18.131], [7.729, 6.501, 16.409], [6.756, 6.524, 14.502], [0.779, 9.597, 21.878], [0.772, 0.462, 23.353], [9.53, 7.014, 22.998], [9.642, 8.695, 18.669], [7.777, 4.349, 21.895], [0.608, 9.784, 19.795], [4.275, 2.904, 23.413], [0.782, 8.16, 23.412], [0.758, 6.998, 14.15], [7.887, 3.278, 17.414], [6.083, 3.692, 18.181], [7.668, 10.678, 16.351], [3.364, 9.008, 14.39], [6.908, 9.519, 14.612], [3.07, 6.889, 14.096], [1.32, 9.07, 13.809], [6.173, 6.712, 17.719], [6.407, 4.756, 11.193], [7.282, 9.948, 10.274], [5.598, 0.59, 13.068], [6.961, 1.729, 14.44], [4.931, 5.56, 14.026], [10.025, 3.33, 11.999], [3.944, 0.384, 14.663], [9.239, 6.531, 14.784], [4.167, 5.463, 15.849], [8.543, 8.172, 17.068], [9.189, 2.018, 16.361]]}, "run_times": ["melt and quench of 2 cells with the learned potential PET-MAD, 64 runs (164 atoms): 2,049 to 6,253 s each on 4 vCPUs (AMD EPYC, Intel Xeon).", "r²SCAN relaxation in VASP, 128 runs (164 atoms): 1,185 to 4,456 s each on 16 vCPUs (AMD EPYC, Intel Xeon).", "HSE06 single point in VASP, 4 runs (164 atoms): 1,251 to 1,996 s each on 16 vCPUs (AMD EPYC, Intel Xeon)."]}